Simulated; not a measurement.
{"formula": "Ca2N2Se", "space_group": "P-1", "property": "dielectric response", "method": {"name": "r²SCAN finite displacements for the vibrations and the Born charges, by forces and Berry phases, and HSE06 perturbation theory for the electronic permittivity, at 0 K, in its magnetic order", "program": "dft", "known_error": "In our tests of this method on magnetic insulators in which HSE06 gave a value, most of them with a U, the electronic permittivity was typically 5% from the measured one (12 crystals, whose mean errors reached 10%), and the static one typically 7% (15, many measured at room temperature, whose mean errors reached 21%)."}, "notes": ["Perturbation theory here doesn't take r²SCAN with spin, so the electronic permittivity is HSE06's, on the same structure.", "The indices and the reflectance, at normal incidence, hold well below the gap and above the vibrations, and the polarisability is by Clausius and Mossotti's relation. A single permittivity is a mean over directions, and the single index and the reflectance follow from the mean electronic permittivity. The principal indices are listed lowest first, and the birefringence is their spread.", "Tensors have x along a and y in the plane of a and b, and a Born tensor is that of the atom at its site's listed position, with a row for each direction of the field. An element's sites are numbered in the structure's order.", "The listed frequencies are harmonic, at Γ and transverse, with each degenerate set given once. Stability away from Γ wasn't calculated.", "The remaining notes are on the crystal's structure and ground state.", "Where the moments lie on non-metals, the gap in r²SCAN can be far narrower than a hybrid functional's.", "r²SCAN can choose the wrong magnetic order, or give one to a crystal that really has none."], "caution": "Some of these results are doubtful; see the notes after them.", "values": {"static_permittivity": 12.4, "electronic_permittivity": 5.47, "ionic_permittivity": 6.96, "refractive_index": 2.34, "principal_refractive_indices": [2.148, 2.317, 2.535], "birefringence": 0.387, "reflectance_below_the_gap": 0.161, "electronic_polarisability_Å3_per_formula_unit": 13.2, "static_permittivity_tensor": [[12.7, -0.5, -0.9], [-0.5, 11.6, -0.2], [-0.9, -0.2, 13.0]], "electronic_permittivity_tensor": [[6.21, -0.4, -0.26], [-0.4, 4.83, 0.35], [-0.26, 0.35, 5.37]], "born_charges_e": [{"site": "Ca1", "mean": 2.4, "tensor": [[2.38, 0.03, -0.24], [0, 2.44, -0.06], [0.06, 0.06, 2.38]]}, {"site": "Ca2", "mean": 2.43, "tensor": [[2.54, -0.18, 0.25], [-0.06, 2.45, 0.08], [-0.17, 0.12, 2.3]]}, {"site": "N1", "mean": -1.36, "tensor": [[-1.44, 0.09, -0.07], [0.03, -1.34, 0.02], [0.18, -0.14, -1.29]]}, {"site": "N2", "mean": -1.32, "tensor": [[-1.32, 0.02, 0.13], [0.01, -1.46, 0.01], [0, 0.05, -1.19]]}, {"site": "Se", "mean": -2.15, "tensor": [[-2.17, 0.04, -0.07], [0.02, -2.09, -0.05], [-0.06, -0.1, -2.19]]}], "infrared_active_frequencies_cm-1": [132, 149, 157, 162, 173, 189, 216, 229, 243, 289, 302, 368], "permittivity_that_each_adds": [0.62, 0.42, 0.2, 1.34, 0.43, 1.1, 0.45, 0.41, 0.79, 0.48, 0.36, 0.37], "other_optical_frequencies_cm-1": [92, 112, 117, 145, 147, 181, 186, 213, 223, 245, 266, 278, 306, 1440, 1521], "highest_polar_longitudinal_frequency_cm-1": 413}, "structure": {"cell": {"a": 4.012, "b": 6.845, "c": 7.146, "alpha": 78.82, "beta": 88.46, "gamma": 74.44}, "sites": [["Ca", "2i", 0.0577, 0.2789, 0.3682], ["Ca", "2i", 0.3272, 0.7374, 0.1178], ["N", "2i", 0.136, 0.4557, 0.9638], ["N", "2i", 0.4039, 0.5042, 0.4296], ["Se", "2i", 0.2886, 0.0021, 0.7418]], "relaxed_in": "r²SCAN", "starting_structure": "a calculated one from the Alexandria database"}, "ground_state": {"method": "r²SCAN", "program": "dft", "energy_above_hull_meV_per_atom": 45, "magnetic_order": "antiferromagnetic"}, "notes_on_the_results": {"notes": ["Of the 6.96 that the ions add to the mean permittivity, 1.34 comes from the vibration at 162 cm⁻¹ (kinetic energy 78% Ca and 12% Se), 1.10 from that at 189 cm⁻¹ (40% Ca, 35% Se and 25% N) and 0.79 from that at 243 cm⁻¹ (59% N and 40% Ca). The lowest vibration that adds 0.1 or more is at 132 cm⁻¹ (77% Ca and 16% N), and adds 0.62. The polar vibrations' mean frequency, weighted by what each adds and taken over inverse squares, is 186 cm⁻¹.", "The lowest optical vibration's kinetic energy is 50% Se and 41% Ca, and the highest one's 100% N.", "Where the gap without exact exchange is narrow or closed, as it is here, HSE06's electronic permittivity can be far off.", "Whether it has a gap depends on its magnetic state, since it is a metal in at least one other that was tried.", "The structure's symmetry forbids piezoelectricity.", "A comparison in PBEsol, on the crystal relaxed again, gave no result. In PBEsol the crystal has no gap, so it screens a steady field completely. That relaxation, and any run in PBEsol with phonons or Berry phases, count in this record's times, but not in its values.", "The remaining notes are on the crystal's structure and ground state.", "The crystal's relaxation began in space group C2/c with 10 atoms in the primitive cell, and didn't keep that symmetry."]}, "run_times": {"this_property": ["r²SCAN finite-difference Γ-point phonons with their ground state (20 atoms, 64 k-points, spin-polarised): 10 min on 16 vCPUs (Intel Xeon).", "r²SCAN single point with Berry-phase polarisation, 31 runs (20 atoms, 150 k-points, spin-polarised): 24 s to 2.4 min each on 16 vCPUs, summing to 41 min.", "HSE06 single point (20 atoms, 36 k-points, spin-polarised): 95 s on 16 vCPUs (Intel Xeon).", "HSE06 DFPT permittivity and Born charges with their ground state (20 atoms, 36 k-points, further k-points of its own for the field's response, spin-polarised): 28 min on 32 vCPUs (Intel Xeon).", "PBEsol single point, 2 runs (20 atoms, spin-polarised): 12 s (36 k-points) and 20 s (120 k-points) on 16 vCPUs (Intel Xeon).", "PBEsol relaxation, 2 runs (20 atoms, spin-polarised): 26 s (120 k-points, 3 steps) and 36 s (64 k-points, 8 steps) on 16 vCPUs (Intel Xeon).", "PBEsol single point with band energies, 3 runs (20 atoms, 120 k-points, spin-polarised): from 27 s (bands at 45 k-points) to 50 s (bands at 204 k-points) on 16 vCPUs (Intel Xeon), summing to 1.9 min.", "Together these used 30 vCPU-hours."]}}